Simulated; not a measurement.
{"formula": "Hf4Ru12C3", "space_group": "P4/mmm", "property": "magnetic ground state among collinear orders", "method": {"name": "r²SCAN", "program": "dft", "known_error": "On metals with no moment on V to Ni or in an f shell in our tests, it told rightly whether a magnet has a net moment or is an antiferromagnet in 4 of 7, gave moments to 7 of 18 that have no magnetic order, and made weak magnets' moments several times too large. Its competing phases and elements may have used any of our builds. Put on one zero, their energies agreed within 0.13 meV per atom in nine of ten, but about one magnetic run in fifty ended in another state."}, "notes": ["The moments are spins alone, and a site's is that within a sphere whose radius is about 0.4 of its atom's shortest bond.", "A label such as Ru1 counts that element's sites, in the structure's order.", "The values with spin–orbit coupling rest on a further run, with no atom moved and the spins started along c. All the others leave it out."], "caution": "Some of these results are doubtful; see the notes after them.", "structure": {"cell": {"a": 4.055, "c": 15.892}, "sites": [["Hf", "2g", 0, 0, 0.1274], ["Hf", "2g", 0, 0, 0.3835], ["Ru", "2e", 0, 0.5, 0.5], ["Ru", "2f", 0, 0.5, 0], ["Ru", "2h", 0.5, 0.5, 0.1274], ["Ru", "2h", 0.5, 0.5, 0.3845], ["Ru", "4i", 0, 0.5, 0.2508], ["C", "1c", 0.5, 0.5, 0], ["C", "2h", 0.5, 0.5, 0.2621]], "relaxed_in": "r²SCAN", "starting_structure": "a calculated one from the Materials Project"}, "values": {"magnetic_order": "antiferromagnetic", "kind_of_order_is_decided_in_this_method": false, "net_moment_μB_per_formula_unit": 0.0, "site_moments_μB": {"Ru1": [0.28, -0.28], "Ru4": [0.04, -0.04]}, "with_spin_orbit": {"sizes_of_spin_moments_μB": {"Ru": {"from": 0.0, "to": 0.29}}}, "without_it_on_the_same_k_points": {"sizes_of_spin_moments_μB": {"Ru": {"from": 0.0, "to": 0.3}}}, "list_of_orders": [{"order": "the ground state's order (spins opposed in none of the Ru1–Ru1 pairs at 2.87 Å, none at 4.06 Å and all at 15.89 Å)", "energy_meV_per_magnetic_atom": -0.8}, {"order": "parallel spins", "energy_meV_per_magnetic_atom": 0}, {"order": "spins opposed in half of the Ru1–Ru1 pairs at 2.87 Å, half at 4.06 Å and all at 15.89 Å", "energy_meV_per_magnetic_atom": 2.7}, {"order": "spins opposed in half of the Ru1–Ru1 pairs at 4.06 Å and none at 15.89 Å (0.3 μB on only half of the Ru)", "energy_meV_per_magnetic_atom": 4.1}]}, "ground_state": {"method": "r²SCAN", "program": "dft", "energy_above_hull_meV_per_atom": 64}, "notes_on_the_results": {"notes": ["By their coarse meshes of k-points, the list's energies can be several meV off.", "The magnetic order is undecided, since the lowest states are too close to rank with confidence. One of them has a net moment of 0.9 μB per formula unit, and the values are for another. Spins are parallel out to 15.44 Å, and opposed in all of the Ru1–Ru1 pairs at 15.89 Å and in all at 16.15 Å. The spins form alternating (001) layers, 15.9 Å apart. DFT often gives a metal weak moments that the real one lacks, so this one's may not be real.", "This is the lowest state found from ten collinear starts. The list's distances and energies, per magnetic atom, are from rougher runs with fewer k-points, on the structure relaxed from parallel spins. With the full k-points, and relaxed only where that promised a gain, this state lies 0.7 meV per magnetic atom below parallel spins. Relaxing this order promised next to no gain, so its structure is the one to which the parallel start relaxed. The list leaves out the state without moments, which lies at +7.2. The atoms that count as magnetic here are 1/6 of the Ru."]}}